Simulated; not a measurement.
{"material": "amorphous As₂₆Se₄₃S₃₁", "nominal_atomic_percent": {"As": 26.0, "S": 31.0, "Se": 43.0}, "how_its_cells_were_made": "A learned potential (a NEP) cooled 6 melts of about 100 atoms (starting temperature 1200 K) at 0.7 K/ps, under 0.3 GPa, and another, PET-MAD, annealed them. VASP, in r²SCAN+rVV10 without spin, then relaxed each glass's atoms and volume at 0 K. The melts were cooled under a load, which was chosen to bring six trial glasses near their measured densities. So fast a quench leaves more disorder than a real glass has, and the composition may really crystallise or unmix.", "cell": "Number 1 of 5. One cell's values scatter about the glass's.", "atoms_in_the_cell": {"As": 26, "S": 31, "Se": 43}, "structure": {"method": "A learned potential's quench, last relaxed in r²SCAN+rVV10 by our DFT code.", "cubic_cell_side_angstrom": 14.16, "positions_angstrom": {"As": [[4.85, 7.31, 4.84], [3.61, 11.34, 11.14], [7.0, 0.7, 4.28], [11.32, 1.01, 14.04], [9.58, 8.48, 12.62], [6.25, 3.06, 14.12], [13.34, 2.46, 2.55], [6.49, 9.38, 12.92], [0.72, 8.88, 11.97], [6.19, 3.35, 6.03], [9.13, 12.12, 4.7], [7.86, 5.31, 9.49], [14.15, 3.38, 13.77], [10.74, 5.97, 5.27], [3.15, 7.39, 8.94], [3.41, 6.0, 12.42], [8.46, 5.15, 13.33], [13.24, 8.42, 4.31], [10.08, 7.8, 2.63], [1.61, 0.31, 11.22], [13.87, 6.29, 8.59], [9.49, 2.32, 10.57], [3.1, 3.04, 10.36], [7.59, 12.3, 8.2], [11.2, 7.55, 10.09], [6.78, 7.44, 1.74]], "S": [[4.37, 8.95, 7.78], [6.05, 0.84, 0.28], [1.09, 2.35, 1.33], [0.73, 11.69, 0.32], [5.34, 6.15, 2.94], [5.24, 8.3, 0.32], [7.64, 7.8, 11.69], [2.75, 1.96, 12.35], [6.86, 9.14, 3.35], [8.43, 3.33, 0.55], [7.27, 2.95, 4.07], [11.08, 12.95, 13.42], [4.01, 11.83, 13.39], [4.08, 12.25, 6.79], [1.74, 10.51, 3.48], [6.92, 10.95, 2.41], [9.88, 12.58, 8.03], [6.88, 12.92, 11.68], [10.27, 8.16, 4.95], [0.38, 11.56, 2.35], [12.67, 13.01, 10.68], [12.52, 2.76, 6.11], [4.2, 12.74, 3.19], [12.97, 6.3, 10.7], [8.86, 11.66, 2.46], [8.41, 9.77, 14.08], [7.62, 10.48, 9.55], [6.11, 4.87, 11.0], [3.59, 0.49, 3.4], [12.78, 9.5, 12.58], [12.41, 3.86, 1.02]], "Se": [[5.93, 0.94, 6.44], [10.31, 6.55, 14.04], [1.21, 1.91, 9.39], [0.57, 3.11, 6.06], [3.82, 8.07, 11.26], [11.73, 3.81, 7.87], [1.63, 6.52, 14.02], [11.43, 11.53, 4.16], [9.96, 5.42, 3.05], [6.32, 2.78, 11.67], [13.25, 1.42, 12.67], [10.07, 4.4, 11.68], [12.23, 0.35, 2.0], [1.37, 8.31, 3.51], [1.47, 0.21, 4.09], [3.23, 5.77, 5.74], [7.74, 13.94, 13.41], [8.22, 3.09, 8.65], [13.09, 13.73, 8.71], [2.42, 13.13, 14.1], [10.6, 10.48, 7.74], [5.9, 5.85, 8.13], [11.84, 2.45, 9.78], [10.44, 13.06, 11.33], [12.02, 9.8, 10.51], [8.45, 9.37, 7.84], [12.38, 8.23, 2.07], [1.43, 0.94, 6.32], [13.21, 6.1, 4.99], [11.91, 7.48, 7.77], [6.85, 6.46, 6.02], [1.64, 8.87, 0.02], [3.9, 3.61, 5.15], [1.0, 8.37, 8.52], [7.03, 14.09, 9.76], [5.38, 12.02, 5.0], [13.57, 11.84, 7.26], [9.33, 0.35, 4.72], [12.82, 12.96, 5.33], [1.84, 5.03, 10.85], [1.25, 11.13, 11.14], [3.47, 13.46, 10.03], [2.88, 10.42, 6.95]]}}, "density": {"method": "The volume that VASP's r²SCAN+rVV10 gave after the learned potential's quench.", "known_error": "It was about 4% under the measured density in 32 chalcogenide glasses and films.", "g_per_cm3": 3.71}, "thermal_conductivity": {"method": "Calculated by the harmonic theory of Allen and Feldman, in r²SCAN+rVV10 without spin, by our plane-wave PAW DFT code. That relaxed the cell's atoms again at its volume, to 0.003 eV/Å, and found its force constants by perturbation theory, at 300 eV and Γ. They were interpolated to 4×4×4 wavevectors, with the long-ranged forces of the Born charges. A mode's diffusivity sums its couplings to the others by the heat flux, and we gave that sum's delta function a Gaussian's standard deviation of 0.44 meV, which is four spacings of the lower half of the modes. The modes have Bose–Einstein statistics, and the structure is frozen at every temperature. Anharmonicity, the long free paths of sound waves, any electrons' heat and a film's interfaces are left out.", "known_error": "It usually reads low, and it failed its check on changes. For about 35 chalcogenide glasses and films at room temperature, it gave a median of about 0.75 of the measured value, and 0.6 to 1.15 for eight in ten. Most bulk selenides read about 0.7, as did Ge₂Sb₂Te₅, the best-measured film, while one laboratory's films and two Te-rich glasses mostly read high. It followed the changes among bulk Ge–Ga–Se glasses, but among like tellurides it did worse than assuming none. Other temperatures are unchecked, and many such glasses soften or crystallise below 600 K.", "at_300_k_w_per_m_k": 0.13, "along_x_y_and_z_at_300_k_w_per_m_k": [0.116, 0.148, 0.126], "by_temperature_w_per_m_k": {"100 K": 0.118, "150 K": 0.124, "200 K": 0.127, "250 K": 0.129, "300 K": 0.13, "400 K": 0.131, "500 K": 0.131, "600 K": 0.131}}, "dielectric_response": {"method": "Perturbation theory in r²SCAN+rVV10 by our DFT code, on one shifted k-point, with the ions' part from the harmonic modes at Γ. One soft mode can dominate that part in a cell.", "known_error": "These weren't checked against measurements, and defect levels in a quenched cell's gap can inflate them. In 99 chalcogenide cells the electronic constant was a median 6% above that of a method in VASP, and the static one 9%.", "electronic_dielectric_constant": 6.84, "static_dielectric_constant": 9.71, "mean_born_charges_e": {"As": 1.8, "S": -0.76, "Se": -0.54}}, "notes_on_the_results": {"remarks": ["One melt gave no relaxation. The relaxation stalled."]}, "run_times": ["r²SCAN+rVV10 relaxation, perturbation theory with a field and Allen–Feldman sums in our DFT code (100 atoms): 867 s on 16 vCPUs (AMD EPYC)."]}